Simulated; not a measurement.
{"formula": "Ni12SiAs3", "space_group": "P4/mmm", "property": "relaxed structure and formation energy", "method": {"name": "r²SCAN", "program": "dft", "known_error": "On magnetic metals in our tests, it missed measured formation enthalpies by 0.08 eV per atom and volumes by 2% on average. Its competing phases and elements may have used any of our builds. Put on one zero, their energies agreed within 0.13 meV per atom in nine of ten, but about one magnetic run in fifty ended in another state."}, "notes": ["A learned potential took the relaxation's first steps, and DFT finished it. No distortion of lower symmetry was looked for, except any that an order of spins or orbitals brings, so the crystal may be unstable against one.", "The hull is built from a list of measured and predicted phases of these elements, in the same method. Most of those were relaxed by a learned potential and then loosely by DFT, which in a few left the potential's cell as it was.", "In our tests the cohesive energies of 22 transition metals missed by 0.4 eV per atom on average, and a compound carries its elements' errors in proportion.", "The states at the Fermi level are averaged over about 0.1 eV.", "A label such as Ni1 counts that element's sites, in the structure's order.", "The formation energy is relative to ferromagnetic fcc Ni, diamond Si and black As (not its usual form).", "Our list of phases has no other structure of this formula, so none was compared."], "caution": "Some of these results are doubtful; see the notes after them.", "values": {"formation_energy_eV_per_atom": -0.194, "energy_above_hull_meV_per_atom": 58, "cohesive_energy_eV_per_atom": 4.51, "band_gap_eV": 0.0, "states_at_fermi_level_per_eV_per_atom": 0.74, "unenhanced_sommerfeld_coefficient_mJ_per_K2_per_mol_of_atoms": 1.75, "density_g_per_cm3": 9.03, "volume_Å3_per_atom": 11.0, "magnetic_order": "ferromagnetic", "kind_of_order_is_decided_in_this_method": false, "net_moment_μB_per_formula_unit": 0.9, "dimensions_of_bonding": 3, "is_polar": false, "nearest_neighbours_Å": {"Ni–Ni": 2.44, "Ni–Si": 2.44, "Ni–As": 2.49}, "neighbours": {"Ni1": "8 Ni at 2.44 Å and 4 Si at 2.49 Å [cuboctahedron]", "Ni2, Ni3 and Ni5": "4 As at 2.49 to 2.52 Å and 8 Ni at 2.49 to 2.52 Å", "Ni4": "8 Ni (2 at 2.44, 4 at 2.49 and 2 at 2.52 Å), 2 Si at 2.44 Å and 2 As at 2.51 Å", "Si": "12 Ni (8 at 2.44 and 4 at 2.49 Å) [cuboctahedron]", "As1 and As2": "12 Ni at 2.49 to 2.52 Å [AsNi₁₂ cuboctahedron]"}, "shortest_distances_of_other_pairs_Å": {"Si–Si": 3.53}, "lowest_mixture_of_other_formulas": [{"formula": "Ni12As5", "space_group": "I4/m", "share_of_atoms": 0.637, "formation_energy_eV_per_atom": -0.224, "structure_is_by_analogy": true}, {"formula": "Ni3Si", "space_group": "Pm-3m", "share_of_atoms": 0.25, "formation_energy_eV_per_atom": -0.437, "structure_is_from": "the Materials Project"}, {"formula": "Ni", "share_of_atoms": 0.113}], "energy_above_that_mixture_meV_per_atom": 58}, "structure": {"cell": {"a": 3.527, "c": 14.153}, "sites": [["Ni", "1a", 0, 0, 0], ["Ni", "1b", 0, 0, 0.5], ["Ni", "2g", 0, 0, 0.2471], ["Ni", "4i", 0, 0.5, 0.1196], ["Ni", "4i", 0, 0.5, 0.3732], ["Si", "1c", 0.5, 0.5, 0], ["As", "1d", 0.5, 0.5, 0.5], ["As", "2h", 0.5, 0.5, 0.2463]], "relaxed_in": "r²SCAN", "before_relaxation": {"source": "a calculated one from the Alexandria database", "space_group": "P4/mmm", "cell": {"a": 3.571, "c": 14.287}, "sites": [["Ni", "1a", 0, 0, 0], ["Ni", "1b", 0, 0, 0.5], ["Ni", "2g", 0, 0, 0.2473], ["Ni", "4i", 0, 0.5, 0.1196], ["Ni", "4i", 0, 0.5, 0.3735], ["Si", "1c", 0.5, 0.5, 0], ["As", "1d", 0.5, 0.5, 0.5], ["As", "2h", 0.5, 0.5, 0.2464]]}}, "notes_on_the_results": {"notes": ["Through their 4 As, Ni2, Ni3 and Ni5 each share edges with 12 Ni, and corners with 20 Ni (Ni–As–Ni 119 to 180°). Through its 2 As, Ni4 shares edges with 3 Ni, and corners with 16 Ni (Ni–As–Ni 59 to 180°). That count leaves out Si.", "The relaxed crystal is itself among the listed phases, one from Alexandria.", "The magnetic order is undecided, since the lowest states are too close to rank with confidence. DFT often gives a metal weak moments that the real one lacks, so this one's may not be real."]}, "run_times": {"relaxation_and_ground_state": ["The learned potential PET-OMat, first guess at the structure, which DFT may not use (16 atoms): 9 s on 4 vCPUs (AMD EPYC).", "r²SCAN single point, 6 runs (16 atoms): from 22 s (196 k-points, light settings) to 2.6 min (196 k-points, spin-polarised, light settings) on 4 vCPUs (Intel Xeon), summing to 6.0 min.", "r²SCAN single point, 12 runs: from 7 s (16 atoms, 196 k-points, spin-polarised, light settings) to 54 s (16 atoms, 1,176 k-points, spin-polarised) on 16 vCPUs, summing to 5.9 min.", "r²SCAN relaxation (16 atoms, 256 k-points, spin-polarised, 5 steps): 26 s on 16 vCPUs (AMD EPYC).", "r²SCAN single point with band energies (16 atoms, 1,176 k-points, bands at 141 k-points, spin-polarised): 49 s on 16 vCPUs (AMD EPYC).", "Together these used 2.3 vCPU-hours."]}}